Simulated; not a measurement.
{"formula": "Cs3CePu2Te6", "space_group": "C2/m", "property": "effective masses", "method": {"name": "r²SCAN+rVV10 without spin–orbit coupling or phonons, as the bare bands' conductivity masses, averaged over each edge's carriers at 300 K", "program": "The DFT code and BoltzTraP2 26.3.1"}, "notes": ["A carrier's mass is the harmonic mean over directions.", "The distance to the next band is the least at one k-point, among the states within 0.1 eV of the edge.", "A density-of-states mass is that of one band with both spins which would hold as many carriers.", "The moments are held in their order, which a real crystal may have lost at 300 K. Another order, even of nearly the same energy, can halve or double a heavy mass.", "Values are capped at 50 mₑ. A heavier mass is only rough, and the interpolation's noise can make it far too light.", "In reality an actinide's 5f bands are much changed by spin–orbit coupling and by correlation, which are left out, so the figures for any edge that is made of them are only a rough guide.", "Coordinates of k are in the reciprocal axes of the conventional cell.", "The remaining notes are on the crystal's structure and ground state.", "r²SCAN leaves the 4f electron of trivalent Ce at the Fermi level, which can make an insulator a metal. A partly filled 4f shell has several states in r²SCAN, and a calculation can end in one that is up to 0.1 eV per atom above the lowest.", "A partly filled 5f shell has several states in r²SCAN, and a calculation can end in one that is up to 0.1 eV per atom above the lowest, with another gap and another ranking of the magnetic orders.", "Beside the open 4f shell of trivalent Ce, Eu or Yb, the gap in r²SCAN+rVV10 usually opens at the 4f levels, and was 4 to 8 times too narrow in our tests on five oxides.", "r²SCAN+rVV10 can choose the wrong magnetic order, or give one to a crystal that really has none."], "caution": "Some of these results are doubtful; see the notes after them.", "values": {"electron_mass_mₑ": 20, "electron_masses_by_direction_mₑ": {"along b": 13, "along a": 14, "normal to the ab plane": "over 50"}, "electron_density_of_states_mass_mₑ": 12, "effective_density_of_conduction_states_at_300_K_per_cm3": 1e+21, "conduction_bottom_at": "zone-boundary point k = (0, 0, 0.5)", "distance_to_the_next_conduction_band_of_its_spin_eV": 0.01, "distance_to_the_conduction_bottom_of_the_other_spin_eV": 0.95, "hole_mass_mₑ": "over 50", "hole_masses_by_direction_mₑ": {"along b": "over 50", "along a": "over 50", "normal to the ab plane": "over 50"}, "hole_density_of_states_mass_mₑ": 17, "effective_density_of_valence_states_at_300_K_per_cm3": 1.7e+21, "valence_top_at": "Γ", "distance_to_the_next_valence_band_of_its_spin_eV": 0.13, "distance_to_the_valence_top_of_the_other_spin_eV": 0.83}, "structure": {"cell": {"a": 8.089, "b": 13.893, "c": 9.212, "beta": 106.93}, "sites": [["Cs", "2a", 0, 0, 0], ["Cs", "4g", 0, 0.3351, 0], ["Ce", "2d", 0, 0.5, 0.5], ["Pu", "4h", 0, 0.1668, 0.5], ["Te", "4i", 0.2275, 0, 0.6932], ["Te", "8j", 0.2332, 0.3312, 0.6945]], "relaxed_in": "r²SCAN+rVV10", "starting_structure": "a calculated one from the Alexandria database"}, "ground_state": {"method": "r²SCAN+rVV10", "program": "dft", "energy_above_hull_meV_per_atom": 0, "magnetic_order": "ferromagnetic", "kind_of_order_is_decided_in_this_method": false}, "notes_on_the_results": {"notes": ["The conduction band comes within 0.02 eV of its bottom at Γ too.", "Electrons, whose edge lies at the zone-boundary point k = (0, 0, 0.5): 12.9 mₑ along b, 13.9 along a and 430 normal to the ab plane, with a harmonic mean of 19.8. Their band comes within 0.02 eV of that edge at Γ, where the gap counts as direct. Their density-of-states mass, that of one band with both spins which would hold as many carriers as all their valleys do, is 11.7 mₑ. At the edge's own wavevector, the next band of its spin lies 0.01 eV higher. Among the states within 0.1 eV of the edge, that vertical distance is no smaller. The other spin's edge lies about 0.95 eV higher.", "Holes, whose edge lies at Γ: 1000 mₑ along b, 2300 along a and 7200 normal to the ab plane, with a harmonic mean of 1900. Their density-of-states mass, that of one band with both spins which would hold as many carriers as all their valleys do, is 16.9 mₑ. At the edge's own wavevector, the next band of its spin lies 0.13 eV lower. Among the states within 0.1 eV of the edge, that vertical distance is no smaller. The other spin's edge lies about 0.83 eV lower.", "HSE06 puts the conduction bottom at zone-boundary point k = (0, 1, 0), so the electrons' masses may differ from these.", "The gap of these bands, 0.35 eV, is well under HSE06's, 1.62, so their edges may be other states than the real ones, or have other shapes.", "The conduction band may be cerium's 4f, which r²SCAN misplaces.", "The remaining notes are on the crystal's structure and ground state.", "The ground state's moments on plutonium are the spins alone, without the orbital moments that spin–orbit coupling brings. The real moments on plutonium, and their order, may be quite different, or they may vanish.", "The magnetic order is undecided, since the runs disagree on how the lowest states rank.", "The magnetic order is in doubt, since the runs that ranked the orders may have filled the orbitals differently.", "An earlier run with moments ended about 16 meV per atom below the ground state that is given, in a state of the electrons that the final runs didn't find again. So the crystal's energy is probably too high by about that, and the differences between its magnetic orders are in doubt."], "on_the_method": {"known_error": "We have no test on magnets or on bands as narrow as its electrons' and holes', whose masses depend strongly on the functional, and whose real carriers often hop as small polarons."}}, "run_times": {"this_property": ["r²SCAN+rVV10 single point with band energies, 6 runs (12 atoms, 100 k-points, spin-polarised): from 9.3 min (bands at 39 k-points) to 20 min (bands at 320 k-points) on 16 vCPUs (Intel Xeon), summing to 72 min.", "BoltzTraP2, band interpolation and Boltzmann transport (12 atoms, 6 bands, 210 irreducible k-points): 4 s on 4 vCPUs (Intel Xeon).", "Together these used 19 vCPU-hours."]}}